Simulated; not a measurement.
{"formula": "Li2HfF6", "space_group": "P-31m", "property": "band gap", "method": {"name": "HSE06, without phonons or spin–orbit coupling, but for the values that name the coupling", "program": "dft"}, "notes": ["HSE06's band edges were sought on its k-mesh, at points where the ground state's bands lie at or near their edges, and where its own levels pointed to a narrower gap. So a place that symmetry doesn't fix is usually taken from those bands, and is only rough.", "The change that spin–orbit coupling makes to the gap is from HSE06 made self-consistent with it.", "Coordinates of k are in the reciprocal axes of the conventional cell."], "caution": "The crystal's structure or ground state is in some doubt; see the notes after the results.", "values": {"band_gap_eV": 9.9, "gap_type": "indirect", "valence_top_at": "Γ", "conduction_bottom_at": "M", "least_direct_gap_eV": 10.03, "least_direct_gap_at": "near k = (0.44, 0, 0)", "band_gap_with_spin_orbit_eV": 9.84, "least_direct_gap_with_spin_orbit_eV": 9.97}, "structure": {"cell": {"a": 4.942, "c": 4.62}, "sites": [["Li", "2c", "1/3", "2/3", 0], ["Hf", "1b", 0, 0, 0.5], ["F", "6k", 0.3293, 0, 0.2442]], "relaxed_in": "r²SCAN", "starting_structure": "a measured one from the Crystallography Open Database"}, "ground_state": {"method": "r²SCAN", "program": "dft", "energy_above_hull_meV_per_atom": 0, "band_gap_eV": 8.3, "band_gap_with_spin_orbit_eV": 8.22, "magnetic_order": "none"}, "notes_on_the_results": {"notes": ["The remaining notes are on the crystal's structure and ground state.", "Learned potentials relaxed some other structures of this formula and put them higher, and DFT didn't calculate them, so one may still be lower."], "on_the_method": {"known_error": "In our tests on 19 halides to which it gave over 6 eV, HSE06 was 2 eV narrower than the measured gap on average."}}, "run_times": {"this_property": ["HSE06 single point with band energies, 2 runs (9 atoms, 4×4×4 k-mesh): 9 s (bands at 1 k-point) and 10 s (bands at 2 k-points) on 16 vCPUs.", "HSE06+SOC single point with band energies (9 atoms, 4×4×4 k-mesh, bands at 1 k-point): 74 s on 16 vCPUs (Intel Xeon).", "Together these used 25 vCPU-minutes."]}}